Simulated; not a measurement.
{"formula": "Ga2TeS2", "space_group": "Cc", "property": "point defect", "of": {"defect": "S vacancy", "site": ["S", "4a", 0.1877, 0.0886, 0.6061]}, "method": {"name": "r²SCAN+rVV10 supercell at one k-point, searched from several starting structures in PBEsol, corrected for its size, and set against HSE06's band edges", "program": "VASP 6.6.1, with our DFT code for the band edges and the permittivity, and pydefect 0.10.1 for the correction", "known_error": "Seven anion vacancies' levels were 0.6 eV from measured ones on average; formation energies were 0.5 eV off for Schottky and Frenkel pairs, nearly all in halides, and a like calculation of neutral oxygen vacancies was 0.8 eV off."}, "notes": ["Charges from +2 to −2 were calculated, in a supercell of 50 atoms whose images lie 10.5 Å apart. There, at one mean-value k-point, away from Γ, VASP relaxed 14 defect structures with PBEsol, and then, with r²SCAN+rVV10, the best at each charge that the defect held. A relaxation stops, often at its first step in the second functional, once it is predicted to gain under 4 meV more in the first or 8 meV in the second, and that gain is counted. One that runs out of steps may have up to 50 meV left. The size correction (after Kumagai and Oba) uses a static permittivity of 9.4 to 14.1 by axis. Of two sites it is on the one that is lowest at a charge of +2, by 0.04 eV in PBEsol. Its other charges were started only there, and on another site its levels may differ.", "The remaining notes are on the crystal's structure and ground state.", "The gap in r²SCAN+rVV10 is typically 20 to 30% too narrow, by our tests.", "With spin–orbit coupling a gap in r²SCAN+rVV10 is usually too narrow, so it needn't be nearer the real one than the gap without."], "caution": "Some of these results are doubtful; see the notes after them.", "values": {"host_band_gap_eV": 2.53, "stable_charges": [2, 0, -1, -2], "transition_levels": [{"charges": "+2/0", "above_valence_band_eV": 0.24, "below_conduction_band_eV": 2.29}, {"charges": "0/-1", "above_valence_band_eV": 1.89, "below_conduction_band_eV": 0.64}, {"charges": "-1/-2", "above_valence_band_eV": 1.93, "below_conduction_band_eV": 0.6}], "formation_energy_with_fermi_level_at_valence_band_top_eV": {"+2": 0.46, "+1": 1.06, "0": 0.94, "-1": 2.83, "-2": 4.76}, "formation_energy_with_fermi_level_in_mid_gap_eV": 0.94, "growth_for_these_energies": {"favours_the_defect": "most", "chemical_potentials_from_elements_at_0_K_eV": {"S": -0.92}, "in_equilibrium_with": ["the phases into which the crystal would decompose, in its place", "solid Ga₂S₃ from the Materials Project", "solid Ga₂Te₃ from the Materials Project", "solid Ga₇Te₁₀ from the Materials Project"]}, "opposite_growth": {"chemical_potentials_from_elements_at_0_K_eV": {"S": -0.78}, "in_equilibrium_with": ["the phases into which the crystal would decompose, in its place", "solid Ga₂S₃ from the Materials Project", "solid Ga₂Te₃ from the Materials Project", "solid Ga₂Te₅ from the Materials Project"], "adds_to_formation_energy_eV": 0.14}, "unpaired_electrons": {"+2": 0, "0": 0, "-1": 1, "-2": 0}, "capture_of_a_carrier": {"charge_before": -1, "captures": "hole", "zero_phonon_line_eV": 1.89, "relaxation_energy_eV": 0.48, "mean_phonon_energy_meV": 20, "huang_rhys_factor": 23.8, "classical_barrier_to_nonradiative_capture_eV": 1.02, "emission_peak_if_radiative_eV": 1.4, "emission_width_at_300_K_eV": 0.38}}, "structure": {"cell": {"a": 11.956, "b": 6.483, "c": 7.385, "beta": 119.77}, "sites": [["Ga", "4a", 0, 0.0707, 0], ["Ga", "4a", 0.1481, 0.4065, 0.4809], ["Te", "4a", 0.3529, 0.3598, 0.0979], ["S", "4a", 0.0313, 0.4126, 0.1149], ["S", "4a", 0.1877, 0.0886, 0.6061]], "relaxed_in": "r²SCAN+rVV10", "starting_structure": "a calculated one from the Open Quantum Materials Database"}, "ground_state": {"method": "r²SCAN+rVV10", "program": "our DFT code", "energy_above_hull_meV_per_atom": 58, "magnetic_order": "none"}, "notes_on_the_results": {"notes": ["Aligned by the mean electrostatic potential, HSE06's valence-band top lies 0.32 eV below r²SCAN+rVV10's, and its conduction-band bottom 0.24 eV above r²SCAN+rVV10's, whose gap is 1.97 eV with the supercell's settings. These values leave out spin–orbit coupling, which narrows the ground state's gap by 0.11 eV. Unless it is said below, a deep level stays put while those edges move, so its depth changes by that edge's shift.", "The level (+2/0) takes more than one electron at once (negative U), and there the charge +1 lies 0.36 eV higher.", "At a charge of +2, one Ga atom nearby moves 1.0 Å away from the site, and then has 1 S at 2.20 Å and 2 Te at 2.55 Å, while one other Ga atom moves 0.7 Å away from the site. At a charge of 0, its 2 nearest Ga (at first 2.22 Å away) move about 0.4 Å inwards. At a charge of −1, with one unpaired electron and 60% of the atoms' spin on two Ga and one S, its 2 nearest Ga (at first 2.22 Å away) move about 0.45 Å inwards. At a charge of −2, its 2 nearest Ga (at first 2.22 Å away) move about 0.55 Å inwards.", "These energies put the crystal 40 meV per atom above its competing phases of other formulas, so it is taken as level with them, which narrows the chemical potentials' range or fixes them.", "At a charge of −1 the defect can capture a hole from the valence-band top, which frees 1.89 eV. The atoms then move, by 5.4 amu^½ Å in mass-weighted distance, and give 0.48 eV to phonons, so the emission peaks at 1.40 eV. Of that relaxation, 0.09 eV is the correction for the cell's size, mostly for the ions' polarisation beyond it. The motion and its forces are only those within the cell. By the forces that set off that motion, the phonons' mean energy is 20 meV, and so the Huang–Rhys factor is 24. That makes the band 0.23 eV wide at half its height in the cold, and 0.38 eV at 300 K. The two states' parabolas cross 1.0 eV up, which is the classical barrier to capture without light. Any error in HSE06's gap passes into these energies. Stiff modes rule the phonons' mean energy, so the Huang–Rhys factor is a lower bound. In our tests in GaN, this method's emission peaks were 0.15 to 0.9 eV too low.", "That near the valence-band top, and at so high a charge, (+2/0) may not lie in the gap at all, given the error of the correction for the cell's size.", "With the Fermi level less than 0.15 eV below the conduction-band bottom its energy is below zero, so it would form until it had pushed the Fermi level back.", "The level (+2/0) lies inside r²SCAN's own valence band, and would leave the gap if it moved with that edge to HSE06's. The charge −1 is stable by only 0.02 eV, which is within this method's error, so it may not be stable at all. Only the nearest neighbours are listed, so longer bonds may be left out. HSE06 often makes so wide a gap too narrow, by a few tenths of an eV or, in the widest, by over 2 eV, so levels may lie further from one edge or both than is given, and one just inside the true gap may be missed. The edges' error also passes into the formation energies of charged states, and of those with a shallow or localised carrier.", "The remaining notes are on the crystal's structure and ground state.", "The crystal lies 58 meV per atom above another structure of this formula, one from the Materials Project in space group I4_1md."]}, "run_times": {"this_property": ["Our DFT code, r²SCAN single point, 2 runs (10 atoms): 8 s (36 k-points) and 23 s (180 k-points) on 4 vCPUs (AMD EPYC).", "Our DFT code, r²SCAN single point with band energies (10 atoms, 36 k-points, bands at 90 k-points): 10 s on 16 vCPUs (AMD EPYC).", "Our DFT code, r²SCAN single point with band energies, 3 runs (10 atoms): from 8 s (36 k-points, bands at 5 k-points) to 23 s (100 k-points, bands at 4 k-points) on 4 vCPUs, summing to 42 s.", "Our DFT code, HSE06 single point with band energies (10 atoms, 36 k-points, bands at 1 k-point): 84 s on 16 vCPUs (Intel Xeon).", "Our DFT code, r²SCAN DFPT Γ-point phonons, permittivity and Born charges with their ground state (10 atoms, 60 k-points, further k-points of its own for the field's response): 44 s on 16 vCPUs (AMD EPYC).", "pydefect, finite-size charge corrections, 16 runs: 2 to 3 s each on 4 vCPUs, summing to 36 s.", "Its runs, timed or not, include those on the perfect crystal, and any on an element, but not those behind its hull of competing phases."]}}